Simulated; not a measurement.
{"step": "CN* → C* + N*", "covered_by": "C*, 4 in the cell, or 4.0 a nm²", "face": "Rh(111)", "about": "Part of a network of reactions for the thermal atomic layer deposition of Rh on itself. The slab was cut from the crystal at rev-vdW-DF2's lattice (a = 3.811 Å), and is 6.6 Å thick, with its lowest 50% of atoms held. In rev-vdW-DF2's tests of this slab with Cl, CO and an adatom, a finer k-mesh than the energies' moved an energy of adsorption by up to 0.01 eV (0.6%), a wider cell (where the site was the same) by 0.04 eV (2.1%), and more held layers by 0.06 eV (3.0%), where the percentages are of those energies' mean size. The clean slab has no moment in rev-vdW-DF2, but r²SCAN+rVV10 has a magnetic state that is 3 meV an atom lower, which isn't used.", "method": "Plane-wave PAW DFT in our DFT code. rev-vdW-DF2 made the structures and vibrations, from starts that learned potentials proposed, and r²SCAN+rVV10, optB88-vdW and RPBE are single points on those structures. optB88-vdW is close kin to rev-vdW-DF2, so their agreement shows little. RPBE has no dispersion, so it binds large fragments too weakly, to the slab and to each other. A star marks what is adsorbed. Energies are electronic, with no zero-point energy unless they say so. PET-MAD ran with D3 dispersion. The slab is Rh64, with its lowest 32 atoms held, in a cell of 1.01 nm² by 22.5 Å, with a dipole correction. Its k-mesh is 2×2 shifted for structures and 3×3 shifted for energies, which are extrapolated from a Gaussian smearing of 0.2 eV. Each energy had a search for lower electronic states. rev-vdW-DF2's also tested for a magnet, and the other methods have spin only where it found one. In a bond or a structure the slab's atoms are marked (s) and the layer's (l), and z is from the slab's highest atom under the layer alone. Atoms count as bonded within 1.22 times the sum of their covalent radii plus 0.1 Å, and hollows of different stacking aren't told apart. Wavenumbers are with the slab held still, so by the reduced mass the stretch of a bond to one of its atoms is too low, by up to about half where that atom is much the lighter. The layer is held still too, so the stretch of a heavy atom's bond to one of its light atoms can be several times too low. The layer's copies are spectators, and whatever the equation names is added to them. Every structure has that same count, which stay whole on the slab but are arranged anew, and its energy is taken against the layer alone, as its own search arranged it, which needn't be the lowest way. What is added can squeeze the spectators into the rest of a small cell, which can cost more than on a wide face at this coverage. Only a metal atom that is added, bare or in a complex, may bond to spectators, and not if one of its ligands is their like. Any other bond to one counts as another species, and so as another step. Whether such a layer would form, or last at a process's temperature, isn't tested here. Each reactant and product is at its lowest found, in a cell of its own with the whole layer.", "the_layer_alone_in_rev-vdW-DF2": {"copies_by_their_bonds": {"C to 3 Rh": 4}}, "search": "The learned potential PET-MAD began 18 scans and 40 guesses with the bonds half made, tried tops in 64 further arrangements of the spectators, and refined the lowest. DFT tried 3 of its lowest paths, and a lower one may exist. Moves between sites, of the spectators too, are taken to be faster than the step.", "known_errors": ["Against 15 barriers of small molecules on Ru, Rh, Ir and NiAl, derived from measurements (three are those of functionals that match molecular beams, one of them RPBE), the mean absolute error was 0.41 eV (46% of the mean size) in rev-vdW-DF2, 0.50 (55%) in r²SCAN+rVV10, 0.35 (39%) in optB88-vdW and 0.16 (18%) in RPBE. On average rev-vdW-DF2 put the 7 from the gas 0.56 eV (77%) too low, the 5 splittings on the surface 0.29 eV (31%) too low and the 3 recombinations 0.28 eV (22%) too high. In rev-vdW-DF2, 29 differences between them of over 0.2 eV (0.87 on average) were 58% off, and 86% had the right sign. So rev-vdW-DF2 missed our pass mark (0.2 eV and 25%, with differences under 50% off and 85% right in sign). RPBE met it. Trends between faces are barely tested. No measured case had a halogen, a precursor or a large ligand, or was on Mo or a silicide.", "That check is of clean faces. Among spectators only two values were checked, water's binding among O on Ru and CO's barrier to burning among O on Rh (with 0.44 of a layer, against the measured 0.5), and the mean absolute error was 0.18 eV (20% of the mean size) in rev-vdW-DF2, 0.33 (37%) in r²SCAN+rVV10, 0.18 (21%) in optB88-vdW and 0.27 (30%) in RPBE. These are too few for a pass.", "A lower arrangement may exist. A fragment that is no step's reactant has seldom had such a start.", "Of 161 random states and tops on covered faces, a search twice as long from another seed found one lower by over 0.1 eV for 29 (18%), by 1.12 eV at most, and only a higher one for 25. It found one for 1 of the 2 that had none.", "In 14 random cases with no spin in the narrower cells, VASP's r²SCAN+rVV10 gave the saddles' heights over their two ends within 0.008 eV of this program's on average (1.0% of their mean size), and 0.04 eV at worst."], "outcome": "The top is a saddle that was converged on DFT's forces, with a negative curvature along its mode. DFT relaxations from its two sides gave the structures before and after it. Those could stop at 0.05 eV/Å, so either may be a shelf and no true minimum.", "top_above_the_reactants_eV": {"covered": {"rev-vdW-DF2": 1.8, "r²SCAN+rVV10": 1.92, "optB88-vdW": 1.91, "RPBE": 1.88, "range": "0.12 eV, 6% of their mean size (0.12 eV without RPBE)"}, "clean": {"rev-vdW-DF2": 1.4, "r²SCAN+rVV10": 1.47, "optB88-vdW": 1.52, "RPBE": 1.51}}, "top_above_the_products_eV": {"covered": {"rev-vdW-DF2": 1.55, "r²SCAN+rVV10": 1.68, "optB88-vdW": 1.58, "RPBE": 1.55, "range": "0.13 eV, 8% of their mean size (0.13 eV without RPBE)"}, "clean": {"rev-vdW-DF2": 1.88, "r²SCAN+rVV10": 2.05, "optB88-vdW": 1.87, "RPBE": 1.81}}, "reaction_energy_eV": {"covered": {"rev-vdW-DF2": 0.25, "r²SCAN+rVV10": 0.25, "optB88-vdW": 0.33, "RPBE": 0.33, "range": "0.08 eV, 28% of their mean size (0.08 eV without RPBE)", "signs": "agree"}, "clean": {"rev-vdW-DF2": -0.47, "r²SCAN+rVV10": -0.58, "optB88-vdW": -0.36, "RPBE": -0.3}}, "rise_of_the_top_from_the_clean_face_eV": {"rev-vdW-DF2": 0.8, "r²SCAN+rVV10": 0.91, "optB88-vdW": 0.78, "RPBE": 0.77, "range": "0.14 eV, 17% of their mean size (0.13 eV without RPBE)", "signs": "agree"}, "rates": {"about": "By transition-state theory, at kT/h over the highest in free energy of the top and the two sides, with no tunnelling, diffusion or count of equivalent paths. Where two fragments meet, a constant is per site, and is to be multiplied by both coverages. The adsorbate's atoms vibrate harmonically on a rigid slab, with imaginary modes and those under 50 cm⁻¹ raised to that, which understates the entropy of what is loosely bound. They leave out the layer's own vibrations and the entropy of its arrangements.", "°C": [200, 300, 400], "forward": {"rev-vdW-DF2_zero_point_change_to_the_top_eV": -0.05, "rev-vdW-DF2_prefactor_over_the_top_at_300_°C_per_s": "5.3e+11", "log10_rate_constant_per_s": {"rev-vdW-DF2": [-6.9, -3.7, -1.4], "r²SCAN+rVV10": [-8.2, -4.8, -2.3], "optB88-vdW": [-8.1, -4.6, -2.2], "RPBE": [-7.7, -4.3, -1.9], "range": [1.3, 1.1, 0.9], "range_without_RPBE": [1.3, 1.1, 0.9]}}, "backward": {"rev-vdW-DF2_zero_point_change_to_the_top_eV": -0.05, "rev-vdW-DF2_prefactor_over_the_top_at_300_°C_per_s": "1.3e+13", "log10_rate_constant_per_s": {"rev-vdW-DF2": [-3.0, -0.1, 1.9], "r²SCAN+rVV10": [-4.3, -1.3, 0.9], "optB88-vdW": [-3.2, -0.3, 1.7], "RPBE": [-3.0, -0.1, 1.9], "range": [1.3, 1.2, 1.0], "range_without_RPBE": [1.3, 1.2, 1.0]}}}, "in_rev-vdW-DF2": {"apart": {"CN*": "C to 3 Rh; N to 1 Rh", "C*": "C to 3 Rh", "N*": "N to 3 Rh"}, "along_the_path": {"before": {"eV_against_the_top_on_the_structures_mesh": -1.58, "parting_C1–N2_Å": 1.22, "bonded": "C to 3 Rh; N to 1 Rh"}, "top": {"eV_against_the_top_on_the_structures_mesh": 0.0, "parting_C1–N2_Å": 1.86, "bonded": "C to 3 Rh; N to 3 Rh"}, "after": {"eV_against_the_top_on_the_structures_mesh": -0.19, "parting_C1–N2_Å": 2.29, "bonded": "C to 3 Rh; N to 3 Rh"}}, "at_the_top": {"bonds_to_the_slab_Å": {"C1–Rh(s)": [1.86, 1.97, 1.97], "N2–Rh(s)": [1.92, 2.04, 2.04]}, "own_bonds_Å": {"C1–N2": 1.86}, "bader_charge_e": -0.81, "bader_charges_e": {"C1": -0.22, "N2": -0.58}, "work_function_eV": {"the_layer_alone": 5.79, "with_it": 5.97}, "wavenumbers_cm-1": "323i 281 374 423 521 527", "to_the_nearest_spectators_Å": ["N2–C(l) 3.95", "N2–C(l) 3.96", "C1–C(l) 4.01"], "structure_Å": "C1 0.00 0.00 1.13; N2 -0.02 -1.86 1.28; Rh(s) -1.37 -0.94 0.06; Rh(s) 1.34 -0.95 0.06; Rh(s) 0.02 1.47 -0.01; Rh(s) -0.01 -3.31 0.04; C(l) 3.88 -2.45 1.03; C(l) -3.92 -2.46 1.03; C(l) -2.69 2.97 1.07"}}, "run_times": ["a search for a fragment's layers with the learned potential PET-MAD (78 atoms): 1,250 s on 16 vCPUs (AMD EPYC).", "anneals by molecular dynamics, and relaxations with a learned potential, and not DFT (68 atoms): 136 s on one shared H100.", "relaxations with a learned potential, and not DFT (68 atoms): 1 s on one shared H100.", "rev-vdW-DF2 relaxation of a slab in our DFT code, 4 runs (68 atoms): 26 to 57 s each on 16 vCPUs (AMD EPYC).", "rev-vdW-DF2 single point on a slab in our DFT code, with a search for lower electronic states, 3 runs (68 to 70 atoms): 28 to 242 s each on 16 vCPUs (AMD EPYC).", "a search for a fragment's poses with the learned potential PET-MAD (66 atoms): 127 s on 16 vCPUs (AMD EPYC).", "a search for a step's saddles with the learned potential PET-MAD, 2 runs (66 to 70 atoms): 351 to 476 s each on 16 vCPUs (AMD EPYC).", "a search for a fragment's poses among spectators with the learned potential PET-MAD (70 atoms): 280 s on 16 vCPUs (Intel Xeon).", "rev-vdW-DF2 search for a saddle and its ends in our DFT code, with the learned potential PET-MAD choosing the steps (70 atoms): 455 s on 16 vCPUs (AMD EPYC).", "r²SCAN+rVV10 single point on a slab in our DFT code, with a search for lower electronic states, 2 runs (68 to 70 atoms): 116 to 530 s each on 16 vCPUs (AMD EPYC, Intel Xeon).", "optB88-vdW single point on a slab in our DFT code, with a search for lower electronic states, 2 runs (68 to 70 atoms): 49 to 103 s each on 16 vCPUs (AMD EPYC, Intel Xeon).", "RPBE single point on a slab in our DFT code, with a search for lower electronic states, 2 runs (68 to 70 atoms): 29 to 68 s each on 16 vCPUs (AMD EPYC, Intel Xeon).", "rev-vdW-DF2 force constants of an adsorbate by finite differences in our DFT code (70 atoms): 158 s on 16 vCPUs (AMD EPYC)."]}